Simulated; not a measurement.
{"formula": "Ag6ZnSn", "space_group": "Amm2", "property": "plasma frequency and Fermi velocity", "method": {"name": "r²SCAN", "program": "The DFT code and BoltzTraP2 26.3.1", "known_error": "In our tests on 28 metals, its plasma frequencies missed the measured ones by 13% in the median and were mostly too high, most of all in the magnets Fe and FeSn, at 1.7 and 2.6 times the measured."}, "notes": ["BoltzTraP2 interpolated the bands from 1595 irreducible k-points. The sums over the Fermi surface are at 300 K, without spin–orbit coupling. The plasma frequency is Drude's, unscreened. All electrons are taken to have one mean free path λ, which isn't calculated. Correlations that make electrons heavier are left out.", "The remaining notes are on the crystal's structure and ground state.", "r²SCAN puts grey tin, the reference for Sn, about 0.1 eV per atom too far below white tin, the metal (against the real difference in Mehl et al., arXiv:2010.07168). So a metal's formation energy can be about 0.1 eV too high for each Sn atom, as our fit to measured intermetallics also finds, with a wide scatter. That changes its energy above the hull only where elemental Sn is a competing phase."], "structure": {"cell": {"a": 4.216, "b": 8.153, "c": 8.229}, "sites": [["Ag", "2a", 0, 0, 0], ["Ag", "2b", 0.5, 0, 0.2457], ["Ag", "4d", 0, 0.245, 0.2475], ["Ag", "4e", 0.5, 0.2427, 0.4979], ["Zn", "2a", 0, 0, 0.48], ["Sn", "2b", 0.5, 0, 0.7489]], "relaxed_in": "r²SCAN", "starting_structure": "a calculated one from the Alexandria database"}, "values": {"plasma_frequency_eV": 7.21, "rms_fermi_velocity_1e5_m_per_s": 11.5, "resistivity_times_mean_free_path_1e-16_ohm_m2": 11.2, "lowest_plasma_frequency_eV": 6.81, "highest_plasma_frequency_eV": 7.62, "resistivity_times_mean_free_path_along_best_axis_1e-16_ohm_m2": 10.2, "resistivity_times_mean_free_path_along_worst_axis_1e-16_ohm_m2": 12.5}, "ground_state": {"method": "r²SCAN", "program": "dft", "energy_above_hull_meV_per_atom": 41, "magnetic_order": "none"}, "notes_on_the_results": {"notes": ["The plasma frequency is 7.62 eV along a, 7.16 along c and 6.81 along b, with a root mean square of 7.21. On their own k-mesh, these sums have 0.27 states per eV and atom at the Fermi level.", "The resistivity times λ is 10.2 × 10⁻¹⁶ Ω m² along a, 11.2 along c and 12.5 along b, with a harmonic mean of 11.2."]}, "run_times": {"this_property": ["r²SCAN single point with band energies (8 atoms, 300 k-points, bands at 97 k-points): 31 s on 4 vCPUs (AMD EPYC).", "r²SCAN single point with band energies, 7 runs (8 atoms, 300 k-points): from 14 s (bands at 240 k-points) to 29 s (bands at 584 k-points) on 16 vCPUs (AMD EPYC), summing to 2.5 min.", "BoltzTraP2, band interpolation and Boltzmann transport, 4 runs (8 atoms, 4 bands): from 8 s (97 irreducible k-points) to 17 s (1,595 irreducible k-points) on 4 vCPUs (AMD EPYC), summing to 42 s.", "Together these used 45 vCPU-minutes."]}}